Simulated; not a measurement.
{"formula": "KIrF6", "space_group": "R-3", "property": "band gap", "method": {"name": "HSE06, without phonons or spin–orbit coupling", "program": "dft", "known_error": "In our one test on a magnet of a 4d or 5d metal HSE06's gap was about 2 eV wider than the measured one, and in 44 magnetic insulators of 3d metals it missed by 0.7 eV on average."}, "notes": ["Whether the gap is direct is judged in the zone of the magnetic cell, which is twice as large as the crystal's primitive cell and folds its bands.", "Spin–orbit coupling, which is left out, may change this gap.", "The remaining notes are on the crystal's structure and ground state.", "The magnetic orders were compared without spin–orbit coupling, which is strong on Ir, and can change which is lowest.", "r²SCAN can choose the wrong magnetic order, or give one to a crystal that really has none."], "caution": "The crystal's structure or ground state is in some doubt; see the notes after the results.", "structure": {"cell": {"a": 7.437, "c": 7.307}, "sites": [["K", "3a", 0, 0, 0], ["Ir", "3b", 0, 0, 0.5], ["F", "18f", 0.0632, 0.2295, 0.6524]], "relaxed_in": "r²SCAN", "starting_structure": "a calculated one from the Materials Cloud three-dimensional crystals database, as copied in the data set Massive Atomic Diversity"}, "values": {"band_gap_eV": 1.99, "gap_type": "indirect, but nearly direct", "least_direct_gap_eV": 2.01, "band_gap_with_spin_orbit_eV": null}, "ground_state": {"method": "r²SCAN", "program": "dft", "energy_above_hull_meV_per_atom": 0, "band_gap_eV": 0.48, "band_gap_with_spin_orbit_eV": 0.43, "magnetic_order": "antiferromagnetic"}, "notes_on_the_results": {"notes": ["HSE06 with spin–orbit coupling isn't set up here for magnets. The change that the coupling makes in r²SCAN would leave a gap of 1.94 eV, but what it does to this partly filled shell there needn't hold in HSE06.", "The remaining notes are on the crystal's structure and ground state.", "In its magnetic order, a distortion strains the crystal by up to 1.6% and shifts atoms by up to 0.04 Å, which is averaged out in the structure that is given.", "By the formula's charges, its Ir has four 5d electrons, and in an octahedron spin–orbit coupling usually leaves such an ion with no moment (J = 0). So the real crystal may well have no moments on Ir, and no order of them. In our tests K₂OsBr₆ and Ba₂YIrO₆ kept their moments even with the coupling, though both are really non-magnetic (Warzanowski et al., doi:10.1103/PhysRevB.108.125120, 2023; and Hammerath et al., arXiv:1707.06027, 2017)."]}, "run_times": {"this_property": ["HSE06 single point with band energies (16 atoms, 36 k-points, bands at 5 k-points, spin-polarised): 39 s on 16 vCPUs (AMD EPYC)."]}}